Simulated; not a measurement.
{"formula": "C7H14O2Cl2", "space_group": "P1", "property": "large polarons", "method": {"name": "r²SCAN+rVV10, by Fröhlich's model and Feynman's solution of it, from the band masses, the Born charges and the vibrations at Γ, with the response to a field in r²SCAN", "program": "dft", "known_error": "In our tests on six simple semiconductors and halides, the electrons' coupling lay within 20% of the value that follows from measurements in five (listed by Devreese, arXiv:cond-mat/0004497) and was half of it in CuCl (whose measured phonon we took from memory), and holes, edges of d or f bands and compounds of Pb, Bi or Po weren't tested."}, "notes": ["Masses are in electron masses, at the polar phonons' energy from each band edge, and α is the Fröhlich coupling. The model leaves out short-range forces, which can trap a carrier whatever its α.", "Here k is in the reciprocal vectors of the cell that is given.", "The remaining notes are on the crystal's structure and ground state.", "In a crystal of molecules, the gap in r²SCAN+rVV10 was typically 35 to 45% narrower than by G₀W₀ in our tests."], "structure": {"cell": {"a": 4.953, "b": 5.116, "c": 9.353, "alpha": 84.75, "beta": 81.39, "gamma": 84.91}, "sites": [["C", "1a", 0, 0, 0], ["C", "1a", -0.004, 0.752, 0.9241], ["C", "1a", 0.0878, 0.7878, 0.7621], ["C", "1a", 0.1437, 0.5294, 0.6904], ["C", "1a", 0.2196, 0.5711, 0.5265], ["C", "1a", 0.3085, 0.3187, 0.454], ["C", "1a", 0.342, 0.3577, 0.2903], ["H", "1a", 0.0409, 0.662, 0.4788], ["H", "1a", 0.1164, 0.5907, 0.9754], ["H", "1a", 0.1701, 0.1652, 0.4932], ["H", "1a", 0.1476, 0.4491, 0.2597], ["H", "1a", 0.2056, 0.0693, 0.9702], ["H", "1a", 0.2761, 0.8911, 0.7451], ["H", "1a", 0.2469, 0.0423, 0.2108], ["H", "1a", 0.3109, 0.4132, 0.7367], ["H", "1a", 0.3823, 0.7063, 0.4981], ["H", "1a", 0.5003, 0.4937, 0.2515], ["H", "1a", 0.758, 0.0028, 0.1871], ["H", "1a", 0.8515, 0.1516, 0.9621], ["H", "1a", 0.9326, 0.9163, 0.7125], ["H", "1a", 0.9628, 0.4159, 0.7148], ["O", "1a", 0.4159, 0.1198, 0.2228], ["O", "1a", 0.9524, 0.9555, 0.1534], ["Cl", "1a", 0.636, 0.1802, 0.5067], ["Cl", "1a", 0.6484, 0.6466, 0.9581]], "relaxed_in": "r²SCAN+rVV10", "starting_structure": "a measured one from the Crystallography Open Database"}, "values": {"electron_frohlich_coupling": 1.92, "electron_polaron_binding_meV": 64, "electron_polaron_mass_m_e": 1.7, "hole_frohlich_coupling": null, "hole_polaron_binding_meV": null, "hole_polaron_mass_m_e": null, "mean_longitudinal_polar_phonon_meV": 33}, "ground_state": {"method": "r²SCAN+rVV10", "program": "dft", "energy_above_hull_meV_per_atom": 132, "magnetic_order": "none"}, "notes_on_the_results": {"notes": ["ε∞ is 2.47 and ε₀ is 2.96, and 1/ε∞ − 1/ε₀, as a mean over directions, is 0.0658. The longitudinal polar modes that screen most lie between 8 and 136 meV. One mean stands for them only roughly.", "Electrons, at the zone-boundary point k = (0.5, 0.5, 0): the conductivity mass is 1.1, and α uses ⟨√m⟩² = 1.4. Summed over the polar modes, α is 1.92, and with a mean phonon of 32 meV the length √(ħ/2mω) is 9.2 Å. The polaron is bound by 64.0 meV, and its mass is 1.7. With the band's anisotropy, the coupling is taken to add to the polaron's mass as α = 2.38 would in a round band. By direction and band, the masses run from about 0.48 to 3.4 or more, so one mass stands for them only roughly.", "Holes, at the zone-boundary point k = (0, 0.5, 0): their bands are flat in some direction, so they have no mass, and the model doesn't apply.", "The remaining notes are on the crystal's structure and ground state.", "Its volume ends 5% smaller than in the measured structure from which it began. The calculation leaves out thermal and zero-point expansion."]}, "run_times": {"this_property": ["r²SCAN+rVV10 finite-difference Γ-point phonons with their ground state (25 atoms, 40 k-points): 7.3 min on 16 vCPUs (Intel Xeon).", "r²SCAN DFPT permittivity and Born charges with their ground state (25 atoms, 40 k-points, further k-points of its own for the field's response): 24 s on 16 vCPUs (Intel Xeon).", "r²SCAN+rVV10 single point with band energies, 4 runs (25 atoms, 40 k-points): from 7 s (bands at 15 k-points) to 16 s (bands at 189 k-points) on 16 vCPUs, summing to 38 s.", "Together these used 2.2 vCPU-hours."]}}